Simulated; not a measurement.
{"step": "CH3NH* → CH3* + NH*", "face": "Ru(0001)", "about": "Part of a network of reactions for the thermal atomic layer deposition of Ru on itself. The slab was cut from the crystal at rev-vdW-DF2's lattice (a = 2.711, c = 4.276 Å), and is 6.4 Å thick, with its lowest 50% of atoms held. In rev-vdW-DF2's tests of this slab with Cl, CO and an adatom, a finer k-mesh than the energies' moved an energy of adsorption by up to 0.01 eV (0.5%), a wider cell (where the site was the same) by 0.01 eV (0.6%), and more held layers by 0.07 eV (3.3%), where the percentages are of those energies' mean size.", "method": "Plane-wave PAW DFT in our DFT code. rev-vdW-DF2 made the structures and vibrations, from starts that learned potentials proposed, and r²SCAN+rVV10, optB88-vdW and RPBE are single points on those structures. optB88-vdW is close kin to rev-vdW-DF2, so their agreement shows little, and RPBE has no dispersion, so it binds large fragments too weakly. A star marks what is adsorbed. Each fragment is alone in its cell on a clean face, where a film that grows is crowded and rough. Energies are electronic, with no zero-point energy unless they say so. The slab is Ru64, with its lowest 32 atoms held, in a cell of 1.02 nm² by 22.5 Å, with a dipole correction. Its k-mesh is 2×2 shifted for structures and 3×3 shifted for energies, which are extrapolated from a Gaussian smearing of 0.2 eV. Each energy had a search for lower electronic states. rev-vdW-DF2's also tested for a magnet, and the other methods have spin only where it found one. Wavenumbers are with the slab held still, so by the reduced mass the stretch of a bond to one of its atoms is too low, by up to about half where that atom is much the lighter. Reactants and products are each at their lowest found, and apart, from runs that aren't among those timed here. Atoms count as bonded within 1.22 times the sum of their covalent radii plus 0.1 Å, and hollows of different stacking aren't told apart.", "search": "The learned potential PET-MAD began 18 scans and 40 guesses with the bonds half made, and refined the lowest, which it also tried at 24 other places. DFT tried 2 of the lowest paths, and a lower one may exist. Moves between sites and conformers are taken to be faster than the step. One calculator jumped between all these structures, which is the likely cause of any warning on its trajectory's energy.", "known_errors": ["Against 15 barriers of small molecules on Ru, Rh, Ir and NiAl, derived from measurements (three are those of functionals that match molecular beams, one of them RPBE), the mean absolute error was 0.41 eV (46% of the mean size) in rev-vdW-DF2, 0.50 (55%) in r²SCAN+rVV10, 0.35 (39%) in optB88-vdW and 0.16 (18%) in RPBE. On average rev-vdW-DF2 put the 7 from the gas 0.56 eV (77%) too low, the 5 splittings on the surface 0.29 eV (31%) too low and the 3 recombinations 0.28 eV (22%) too high. In rev-vdW-DF2, 29 differences between them of over 0.2 eV (0.87 on average) were 58% off, and 86% had the right sign. So rev-vdW-DF2 missed our pass mark (0.2 eV and 25%, with differences under 50% off and 85% right in sign). RPBE met it. Trends between faces are barely tested. No measured case had a halogen, a precursor or a large ligand, or was on Mo or a silicide.", "A random 162 steps were searched again on PET-MAD alone, about three times as hard and from another seed. In rev-vdW-DF2 its top was over 0.1 eV lower (about 14% of a typical barrier) in 24, and that much higher in 11. Only 10 of the lower ones were converged saddles that lead to the products, and those were at most 0.5 eV lower.", "As a test of the program alone, VASP made r²SCAN+rVV10 single points on the same structures for 1099 steps of smaller fragments without spin. Its barriers differed from our DFT code's by a mean 0.004 eV (0.6% of their mean size), and by at most 0.03."], "outcome": "The top is a saddle that was converged on DFT's forces, with a negative curvature along its mode. DFT relaxations from its two sides gave the structures before and after it. Those could stop at 0.05 eV/Å, so either may be a shelf and no true minimum.", "top_above_the_reactants_eV": {"rev-vdW-DF2": 1.28, "r²SCAN+rVV10": 1.32, "optB88-vdW": 1.31, "RPBE": 1.37, "range": "0.09 eV, 7% of their mean size (0.04 eV without RPBE)"}, "reaction_energy_eV": {"rev-vdW-DF2": -0.92, "r²SCAN+rVV10": -1.07, "optB88-vdW": -0.8, "RPBE": -0.69, "range": "0.38 eV, 44% of their mean size (0.27 eV without RPBE)", "signs": "agree"}, "rates": {"about": "By transition-state theory, at kT/h over the highest in free energy of the top and the two sides, with no tunnelling, diffusion or count of equivalent paths. Where two fragments meet, a constant is per site, and is to be multiplied by both coverages. The adsorbate's atoms vibrate harmonically on a rigid slab, with imaginary modes and those under 50 cm⁻¹ raised to that, which understates the entropy of what is loosely bound.", "°C": [200, 300, 400], "forward": {"rev-vdW-DF2_zero_point_change_to_the_top_eV": -0.11, "rev-vdW-DF2_prefactor_over_the_top_at_300_°C_per_s": "7.1e+12", "log10_rate_constant_per_s": {"rev-vdW-DF2": [0.3, 2.6, 4.2], "r²SCAN+rVV10": [-0.1, 2.2, 3.9], "optB88-vdW": [0.0, 2.3, 3.9], "RPBE": [-0.7, 1.7, 3.5], "range": [1.0, 0.9, 0.7], "range_without_RPBE": [0.4, 0.4, 0.3]}}, "backward": {"rev-vdW-DF2_zero_point_change_to_the_top_eV": 0.05, "rev-vdW-DF2_prefactor_over_the_top_at_300_°C_per_s": "2.1e+13", "log10_rate_constant_per_s": {"rev-vdW-DF2": [-10.7, -6.5, -3.5], "r²SCAN+rVV10": [-12.7, -8.2, -4.9], "optB88-vdW": [-9.8, -5.7, -2.8], "RPBE": [-9.2, -5.2, -2.5], "range": [3.5, 3.0, 2.4], "range_without_RPBE": [2.9, 2.5, 2.1]}}}, "in_rev-vdW-DF2": {"apart": {"CH3NH*": "N to 2 Ru", "CH3*": "C to 3 Ru", "NH*": "N to 3 Ru"}, "along_the_path": {"before": {"eV_against_the_top_on_the_structures_mesh": -1.27, "parting_C1–N5_Å": 1.47, "bonded": "N to 2 Ru"}, "top": {"eV_against_the_top_on_the_structures_mesh": 0.0, "parting_C1–N5_Å": 1.9, "bonded": "C to 1 Ru; N to 3 Ru"}, "after": {"eV_against_the_top_on_the_structures_mesh": -2.04, "parting_C1–N5_Å": 3.21, "bonded": "C to 3 Ru; N to 3 Ru"}}, "at_the_top": {"bonds_to_the_slab_Å": {"C1–Ru(s)": [2.41], "N5–Ru(s)": [2.06, 2.06, 2.15]}, "own_bonds_Å": {"C1–H2": 1.11, "C1–H3": 1.09, "C1–H4": 1.09, "N5–H6": 1.02}, "bader_charge_e": -0.45, "bader_charges_e": {"C1": -0.06, "H2": 0.06, "H3": 0.05, "H4": 0.05, "N5": -0.95, "H6": 0.4}, "work_function_eV": {"clean": 5.3, "with_it": 4.59}, "d_band_centre_of_the_bonded_atoms_when_clean_eV": -1.46, "largest_move_of_a_slab_atom_Å": 0.09, "wavenumbers_cm-1": "615i 107 228 229 270 394 395 520 741 841 1052 1147 1357 1381 2835 3028 3116 3359", "structure_Å": "C1 0.00 0.00 2.48; H2 0.92 -0.53 2.15; H3 0.27 0.92 3.01; H4 -0.66 -0.69 3.02; N5 -1.35 0.78 1.40; H6 -1.83 1.05 2.27; Ru(s) 0.11 -0.07 0.08; Ru(s) -1.24 2.34 0.06; Ru(s) -2.65 -0.10 0.06"}}, "run_times": ["a search for a fragment's poses with the learned potential PET-MAD (70 atoms): 134 s on 16 vCPUs (AMD EPYC).", "a search for a step's saddles with the learned potential PET-MAD (70 atoms): 625 s on 16 vCPUs (AMD EPYC).", "rev-vdW-DF2 search for a saddle and its ends in our DFT code, with the learned potential PET-MAD choosing the steps (70 atoms): 651 s on 16 vCPUs (AMD EPYC).", "rev-vdW-DF2 relaxation of a slab in our DFT code (64 atoms): 29 s on 16 vCPUs (AMD EPYC).", "rev-vdW-DF2 single point on a slab in our DFT code, with a search for lower electronic states, 3 runs (64 to 70 atoms): 16 to 310 s each on 16 vCPUs (AMD EPYC).", "r²SCAN+rVV10 single point on a slab in our DFT code, with a search for lower electronic states, 2 runs (64 to 70 atoms): 116 to 130 s each on 16 vCPUs (AMD EPYC).", "optB88-vdW single point on a slab in our DFT code, with a search for lower electronic states, 2 runs (64 to 70 atoms): 32 to 38 s each on 16 vCPUs (AMD EPYC).", "RPBE single point on a slab in our DFT code, with a search for lower electronic states, 2 runs (64 to 70 atoms): 24 to 35 s each on 16 vCPUs (AMD EPYC).", "rev-vdW-DF2 force constants of an adsorbate by finite differences in our DFT code (70 atoms): 373 s on 16 vCPUs (AMD EPYC)."]}